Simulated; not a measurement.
{"formula": "Cs2Sr(SeO3)2", "space_group": "R-3m", "property": "band gap", "method": {"name": "HSE06, without phonons or spin–orbit coupling, but for the values that name the coupling", "program": "dft", "known_error": "In our tests on crystals other than halides to which it gave 4 to 6 eV, HSE06 missed 14 measured band gaps by 0.4 eV on average, nearly always too narrow, and 28 edges of absorption by as much, either way."}, "notes": ["HSE06's band edges were sought on its k-mesh, at points where the ground state's bands lie at or near their edges, and where its own levels pointed to a narrower gap. So a place that symmetry doesn't fix is usually taken from those bands, and is only rough.", "Coordinates of k are in the reciprocal axes of the conventional cell."], "values": {"band_gap_eV": 5.74, "gap_type": "indirect", "valence_top_at": "zone-boundary point k = (0, 0, 1.5)", "conduction_bottom_at": "near k = (0.29, 0.29, 0)", "least_direct_gap_eV": 5.85, "least_direct_gap_at": "near k = (0.32, 0.35, 0.38)", "band_gap_with_spin_orbit_eV": 5.74}, "structure": {"cell": {"a": 6.07, "c": 21.164}, "sites": [["Cs", "6c", 0, 0, 0.1994], ["Sr", "3a", 0, 0, 0], ["Se", "6c", 0, 0, 0.3764], ["O", "18h", 0.1474, 0.8526, 0.5908]], "relaxed_in": "r²SCAN", "starting_structure": "a calculated one, made by putting other elements into a structure from the Materials Project or the Crystallography Open Database and relaxing it with the learned potential PET-OMat"}, "ground_state": {"method": "r²SCAN", "program": "dft", "energy_above_hull_meV_per_atom": 2, "band_gap_eV": 4.81, "magnetic_order": "none"}, "notes_on_the_results": {"notes": ["Spin–orbit coupling doesn't change the gap in r²SCAN on this structure, and so is taken not to change HSE06's."]}, "run_times": {"this_property": ["HSE06 single point with band energies (11 atoms, 25 k-points, bands at 5 k-points): 13 s on 16 vCPUs (AMD EPYC).", "r²SCAN+SOC single point with band energies (11 atoms, 50 k-points, with a search for the band edges over many further k-points): 7 s on 16 vCPUs (AMD EPYC).", "Together these used 5.3 vCPU-minutes.", "Of these, the runs added for a study of the band edges with spin–orbit coupling (methods run: r²SCAN+SOC) used 1.9 vCPU-minutes.", "A calculation may also rest on runs that weren't added for it."]}}